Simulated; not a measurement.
{"material": "amorphous SiO₂/largely crystalline HfO₂ with an oxide layer of W, at 10.9×10¹⁴ cations/cm²", "family": "thinner and thicker dipole layers between amorphous silica and largely crystalline hafnia", "design": {"dopant": "W", "codopant": null, "share": 50, "cations": 12}, "added_cations_1e14_per_cm2": {"W": 10.88}, "method": "Learned potentials made this structure. NEP89 quenched the two films, and PET-MAD relaxed them, and then, with every mass set to 25 u, melted the middle of the stack at 5000 K, held it at 3200 K for 4.5 ps, cooled it to 1400 K in 9 ps and then to 100 K, and relaxed it. r²SCAN at 500 eV (PAW, Γ point, dipole correction) then relaxed it for up to 12 steps, towards 0.12 eV/Å. Atoms tagged 0 stayed where the potentials put them, and those tagged 2 moved as one body. The undoped stacks' and crystalline oxides' values were calculated beforehand in the DFT code, with the same PAW files. A threshold shift is the vacuum step of a blank, which is the same stack with a layer of HfO₂, less this stack's. Each film's order is measured by the strongest Bragg peak of its outermost 12 cations, which is 1 in a perfect crystal. With only that many atoms, even a glass has a sizeable peak by chance. They are mostly atoms that are held during the melt, so either film can be less ordered nearer the layer. A cell counts only if a chain of bonds to oxygen joins the silica to the hafnia. By our own rule, a bond is within 1.25 times the sum of two covalent radii, or 3.1 Å for Ag, Cd, Hg, Tl, Pb, Bi and Po. This test wasn't applied to the blank's cells, or to those of the check against measurements. The blank's layer has as many cations as this one. What HSE06 adds to the blank is taken from a blank with eight.", "check_against_measurements": "At this dose the method failed its check. With La, Al and Y, mean shifts from the blank were 0.37 V off, where predicting no shift gives 0.29, though the three came out in the measured order. From the stack with no layer, which wasn't the check's zero, they were 0.20 V off. The measured values were interpolated or scaled from other doses, and the other elements and quantities are unchecked at this one. No measured shift was compared for W.", "limits": "There is no silicon channel, gate metal or fixed charge, and the layer was put at the interface by hand. The potentials have no explicit long-range electrostatics. PET-MAD's energies favour large dipoles more than r²SCAN's do, so it probably exaggerates differences between layers. The slab's free faces can set its gap. The melt's height is fixed by an assumed volume for each oxide, which the added thickness mostly repeats.", "zero_of_the_shifts": "The blank only adds HfO₂ to HfO₂, which should shift nothing, yet its vacuum step lies 0.41 ± 0.05 V from that of the stack with no layer, for an unknown cause. So the zero of these shifts is unsure by about that much, and those from the blank were mostly more negative than the measured ones. This layer's mean shift is negative from the blank and positive from the stack with no layer, so the calculation doesn't show which way it moves a threshold.", "threshold_shift_of_all_cells_V": {"mean": -0.392, "standard_error": 0.086, "cells": 108, "mean_from_the_stack_with_no_layer": 0.01}, "r2SCAN": {"vacuum_step_hafnia_less_silica_eV": -1.422, "slab_gap_eV": 2.265, "highest_filled_state_shares": {"O": 0.95, "Si": 0.0, "Hf": 0.04, "W": 0.01}, "lowest_empty_state_shares": {"O": 0.38, "Si": 0.01, "Hf": 0.0, "W": 0.61}, "threshold_shift_V": -0.354, "largest_force_left_eV_per_angstrom": 0.651, "dopants": {"W": {"effective_coordination_number": 4.57, "oxygen_bond_angstrom": 1.829, "share_of_its_oxygens_on_Si": 0.13, "share_of_its_oxygens_on_Hf": 0.36}}, "strongest_Bragg_peak_of_the_outermost": {"Hf": 1.0, "Si": 0.6}, "fewest_bonds_to_cut_to_part_the_films": 3, "Si_O_Si_bridges": 45, "oxygens_on_one_Si": 6, "O_O_bonds": 0}, "structure_from_the_learned_potentials": {"cell_angstrom": [10.5, 10.5, 33.0], "elements": "O Si O Si O O O O O O Si O Si O O O O Si O Si O O O Si O O Si O O O O Si Si Si O O Si O Si O O O O O O O Si Si Si O Si O Si Si O Si O O O O Si O Si Si O O O O O O Si O O Hf O O O O O O O Hf O O Hf O O Hf Hf Hf Hf O O O O O Hf O O O O O Hf O Hf Hf Hf O Hf O Hf Hf O O O Hf O Hf Hf O O O O Hf O O O O O O Hf O O Hf O O Hf O O Hf Hf O O O W O O O O O O W O O O O W O O O O W O O W W O W W W O O O O O W O O O O O W O O O W O O O O O O", "tags": "100011000101101101011011100110011111000111001110001001111000010000000100112112122211122211122211212112212121122112112112212212222112221121122211111111111111111111111111111111111111111111111111", "positions_angstrom": [[1.265, 2.884, 10.526], [8.499, 0.38, 6.534], [6.005, 5.307, 8.126], [9.253, 5.872, 7.069], [3.848, 4.657, 12.552], [7.071, 3.619, 9.886], [2.183, 1.842, 8.315], [8.112, 10.235, 7.977], [0.698, 2.908, 6.395], [6.133, 9.0, 9.374], [9.8, 2.844, 7.242], [8.802, 5.378, 10.547], [0.983, 1.732, 9.403], [5.594, 0.103, 7.508], [2.586, 4.155, 14.823], [8.939, 0.499, 11.29], [1.512, 9.627, 7.984], [6.404, 8.495, 10.884], [10.091, 1.973, 8.578], [9.033, 6.875, 9.99], [4.485, 3.895, 10.005], [7.318, 10.379, 5.522], [6.745, 0.92, 9.943], [4.496, 5.039, 11.169], [6.785, 9.677, 11.908], [7.854, 5.862, 6.237], [1.434, 7.113, 6.22], [0.198, 9.296, 12.387], [2.912, 8.625, 9.887], [1.994, 0.681, 5.954], [9.397, 4.352, 7.608], [0.659, 7.772, 12.063], [10.468, 0.226, 11.669], [1.354, 2.68, 12.122], [0.242, 6.667, 13.211], [4.984, 8.01, 11.525], [5.011, 2.874, 6.319], [5.503, 6.865, 6.019], [4.252, 7.87, 6.027], [7.779, 7.647, 10.68], [2.286, 7.69, 12.135], [0.837, 0.373, 10.292], [9.069, 6.907, 8.333], [4.816, 9.271, 5.311], [10.448, 7.398, 10.634], [3.614, 6.184, 10.439], [7.478, 4.635, 11.082], [2.5, 8.381, 8.375], [2.096, 2.129, 6.71], [8.59, 2.023, 6.512], [3.48, 7.663, 11.042], [5.71, 4.23, 5.738], [5.738, 3.947, 9.003], [7.137, 2.95, 13.469], [7.915, 3.982, 12.5], [7.345, 0.603, 11.433], [0.927, 4.079, 12.808], [1.685, 7.072, 7.839], [0.053, 6.23, 6.101], [9.991, 10.393, 6.228], [1.025, 9.971, 6.454], [6.091, 5.474, 11.328], [6.66, 10.376, 8.69], [6.28, 5.552, 6.525], [3.852, 8.416, 7.494], [5.303, 1.534, 5.437], [3.381, 3.003, 6.285], [5.571, 2.79, 7.864], [1.128, 8.597, 5.625], [0.412, 1.465, 12.63], [5.718, 0.02, 5.885], [2.946, 6.941, 5.534], [2.971, 8.218, 21.991], [7.986, 9.603, 21.938], [6.364, 9.275, 25.869], [5.887, 5.498, 22.368], [8.298, 2.712, 23.315], [6.362, 4.029, 25.87], [9.868, 4.963, 22.32], [8.115, 3.702, 27.681], [8.114, 8.954, 27.682], [4.612, 5.143, 26.164], [8.339, 8.809, 20.197], [1.181, 0.138, 24.027], [9.874, 1.407, 23.542], [9.863, 9.277, 25.866], [1.121, 1.26, 27.629], [8.113, 10.392, 26.156], [1.228, 4.139, 22.286], [2.833, 1.503, 23.582], [7.563, 7.159, 19.555], [9.866, 1.302, 25.675], [4.615, 1.26, 27.628], [2.86, 4.03, 25.871], [4.3, 5.213, 24.107], [3.851, 2.67, 18.297], [4.614, 10.39, 26.157], [4.572, 0.173, 23.979], [1.111, 3.7, 27.689], [4.588, 2.739, 23.912], [2.814, 0.56, 18.907], [6.363, 6.553, 25.679], [2.863, 7.806, 27.261], [8.049, 5.55, 24.008], [2.863, 2.554, 27.256], [7.803, 4.494, 22.163], [9.864, 2.556, 27.257], [4.691, 7.884, 23.813], [1.249, 9.362, 22.291], [1.109, 8.954, 27.683], [1.113, 5.141, 26.163], [9.919, 6.655, 23.496], [2.968, 5.387, 22.134], [2.866, 1.307, 25.669], [9.907, 10.342, 22.238], [2.899, 6.856, 23.565], [4.609, 3.7, 27.685], [6.545, 7.07, 23.47], [4.597, 9.493, 22.263], [9.866, 4.026, 25.87], [8.106, 1.264, 27.626], [1.192, 5.409, 23.985], [1.119, 6.513, 27.633], [1.112, 10.393, 26.156], [8.406, 8.082, 23.353], [2.868, 6.556, 25.676], [2.862, 9.281, 25.874], [9.863, 6.552, 25.679], [8.115, 6.512, 27.634], [4.819, 10.244, 20.252], [6.485, 1.642, 23.584], [6.362, 1.303, 25.67], [4.614, 8.95, 27.682], [6.364, 7.804, 27.261], [8.432, 0.968, 20.308], [6.124, 3.153, 22.151], [9.864, 7.809, 27.258], [1.101, 4.806, 20.228], [8.097, 0.276, 24.049], [6.361, 2.555, 27.254], [8.115, 5.142, 26.161], [4.614, 6.51, 27.638], [2.856, 2.255, 12.644], [3.024, 2.955, 22.066], [4.499, 4.125, 22.583], [6.906, 1.626, 12.592], [5.689, 3.512, 13.92], [1.053, 2.652, 23.686], [10.379, 4.743, 15.288], [1.078, 7.943, 23.769], [0.463, 1.787, 18.893], [1.064, 5.294, 14.233], [4.58, 4.277, 20.514], [7.88, 6.3, 21.297], [10.416, 2.488, 21.375], [1.696, 9.76, 17.106], [4.72, 0.947, 18.931], [0.093, 8.133, 15.924], [6.28, 5.411, 18.7], [7.991, 2.746, 14.852], [8.843, 2.719, 17.936], [1.107, 0.099, 18.679], [5.385, 0.192, 17.567], [9.829, 10.182, 17.836], [9.349, 2.348, 19.888], [0.433, 6.434, 19.902], [0.891, 9.677, 20.14], [3.829, 3.146, 13.961], [7.861, 3.456, 16.591], [5.102, 3.914, 18.873], [8.164, 5.116, 16.547], [3.989, 1.828, 15.034], [8.27, 9.819, 15.445], [9.383, 6.22, 19.063], [5.673, 7.8, 18.875], [2.06, 8.306, 15.982], [0.254, 7.405, 21.468], [6.175, 3.349, 17.088], [1.998, 6.569, 15.235], [8.309, 3.745, 20.298], [6.38, 0.356, 22.122], [9.13, 8.986, 16.659], [8.057, 7.903, 17.532], [5.974, 2.279, 19.45], [3.96, 5.172, 17.873], [4.955, 6.737, 17.598], [1.442, 7.239, 18.758], [3.586, 7.856, 16.962], [6.264, 8.356, 21.907], [2.789, 0.216, 22.055], [5.89, 6.637, 16.19], [2.551, 9.166, 14.621]]}, "structure_after_r2SCAN": {"cell_angstrom": [10.5, 10.5, 33.0], "elements": "O Si O Si O O O O O O Si O Si O O O O Si O Si O O O Si O O Si O O O O Si Si Si O O Si O Si O O O O O O O Si Si Si O Si O Si Si O Si O O O O Si O Si Si O O O O O O Si O O Hf O O O O O O O Hf O O Hf O O Hf Hf Hf Hf O O O O O Hf O O O O O Hf O Hf Hf Hf O Hf O Hf Hf O O O Hf O Hf Hf O O O O Hf O O O O O O Hf O O Hf O O Hf O O Hf Hf O O O W O O O O O O W O O O O W O O O O W O O W W O W W W O O O O O W O O O O O W O O O W O O O O O O", "tags": "100011000101101101011011100110011111000111001110001001111000010000000100112112122211122211122211212112212121122112112112212212222112221121122211111111111111111111111111111111111111111111111111", "positions_angstrom": [[1.236, 2.95, 10.535], [8.499, 0.38, 6.534], [6.005, 5.307, 8.126], [9.253, 5.872, 7.069], [3.898, 4.751, 12.547], [7.077, 3.621, 9.871], [2.183, 1.842, 8.315], [8.112, 10.235, 7.977], [0.698, 2.908, 6.395], [6.127, 9.004, 9.378], [9.8, 2.844, 7.242], [8.803, 5.406, 10.518], [0.99, 1.778, 9.412], [5.594, 0.103, 7.508], [2.566, 4.52, 14.751], [8.949, 0.434, 11.21], [1.512, 9.627, 7.984], [6.391, 8.508, 10.893], [10.091, 1.973, 8.578], [9.028, 6.91, 9.983], [4.484, 3.89, 10.007], [7.318, 10.379, 5.522], [6.738, 0.925, 9.939], [4.495, 5.075, 11.122], [6.762, 9.7, 11.914], [7.854, 5.862, 6.237], [1.434, 7.113, 6.22], [0.24, 9.352, 12.368], [2.886, 8.639, 9.894], [1.994, 0.681, 5.954], [9.397, 4.352, 7.608], [0.637, 7.817, 12.044], [10.472, 0.273, 11.649], [1.256, 2.801, 12.145], [0.139, 6.758, 13.209], [4.958, 8.022, 11.522], [5.011, 2.874, 6.319], [5.503, 6.865, 6.019], [4.252, 7.87, 6.027], [7.784, 7.682, 10.689], [2.257, 7.633, 12.121], [0.884, 0.427, 10.31], [9.069, 6.907, 8.333], [4.816, 9.271, 5.311], [10.439, 7.441, 10.618], [3.594, 6.199, 10.388], [7.464, 4.686, 11.026], [2.5, 8.381, 8.375], [2.096, 2.129, 6.71], [8.59, 2.023, 6.512], [3.458, 7.662, 11.03], [5.71, 4.23, 5.738], [5.738, 3.947, 9.003], [7.131, 2.997, 13.437], [7.826, 4.082, 12.471], [7.369, 0.601, 11.415], [0.852, 4.209, 12.829], [1.685, 7.072, 7.839], [0.053, 6.23, 6.101], [9.991, 10.393, 6.228], [1.025, 9.971, 6.454], [6.081, 5.546, 11.212], [6.66, 10.376, 8.69], [6.28, 5.552, 6.525], [3.852, 8.416, 7.494], [5.303, 1.534, 5.437], [3.381, 3.003, 6.285], [5.571, 2.79, 7.864], [1.128, 8.597, 5.625], [0.328, 1.551, 12.604], [5.718, 0.02, 5.885], [2.946, 6.941, 5.534], [2.957, 9.137, 21.642], [7.993, 10.546, 21.625], [6.354, 10.234, 25.523], [5.873, 6.407, 21.989], [8.307, 3.631, 22.986], [6.352, 4.987, 25.524], [9.863, 5.857, 22.031], [8.105, 4.661, 27.335], [8.104, 9.912, 27.336], [4.602, 6.102, 25.818], [8.358, 9.746, 19.894], [1.172, 1.08, 23.672], [9.886, 2.342, 23.198], [9.853, 10.235, 25.52], [1.111, 2.219, 27.283], [8.103, 11.35, 25.81], [1.224, 5.065, 21.949], [2.816, 2.43, 23.24], [7.438, 8.134, 19.358], [9.856, 2.261, 25.329], [4.605, 2.219, 27.282], [2.851, 4.988, 25.525], [4.281, 6.146, 23.741], [4.0, 3.39, 17.93], [4.605, 11.349, 25.811], [4.578, 1.111, 23.635], [1.102, 4.659, 27.343], [4.572, 3.675, 23.575], [2.906, 1.244, 18.3], [6.354, 7.511, 25.333], [2.853, 8.765, 26.914], [8.032, 6.481, 23.68], [2.853, 3.512, 26.91], [7.804, 5.386, 21.841], [9.854, 3.515, 26.911], [4.693, 8.804, 23.435], [1.245, 10.294, 21.908], [1.099, 9.912, 27.337], [1.103, 6.1, 25.817], [9.894, 7.57, 23.156], [2.952, 6.312, 21.746], [2.856, 2.265, 25.323], [9.916, 11.277, 21.869], [2.872, 7.78, 23.2], [4.599, 4.659, 27.338], [6.549, 7.974, 23.098], [4.589, 10.391, 21.934], [9.857, 4.984, 25.524], [8.096, 2.222, 27.28], [1.202, 6.364, 23.636], [1.11, 7.472, 27.287], [1.102, 11.351, 25.81], [8.401, 9.016, 23.028], [2.858, 7.515, 25.33], [2.852, 10.24, 25.528], [9.853, 7.511, 25.333], [8.105, 7.471, 27.288], [4.796, 11.036, 19.907], [6.478, 2.55, 23.238], [6.352, 2.262, 25.324], [4.605, 9.909, 27.336], [6.354, 8.763, 26.915], [8.537, 1.913, 19.88], [6.127, 4.061, 21.836], [9.854, 8.767, 26.912], [0.951, 5.659, 19.838], [8.096, 1.204, 23.692], [6.352, 3.514, 26.908], [8.105, 6.101, 25.815], [4.604, 7.468, 27.292], [2.751, 2.392, 12.733], [3.007, 3.876, 21.739], [4.489, 5.036, 22.239], [7.048, 1.648, 12.589], [5.609, 3.355, 13.882], [1.049, 3.606, 23.368], [10.249, 4.69, 15.258], [1.035, 8.874, 23.364], [0.576, 2.56, 18.554], [0.935, 5.44, 14.296], [4.594, 5.076, 20.164], [7.914, 7.25, 21.069], [10.521, 3.374, 21.061], [1.599, 10.326, 16.729], [4.794, 1.682, 18.538], [-0.181, 8.661, 15.828], [6.34, 6.205, 18.448], [8.01, 3.078, 14.803], [9.12, 3.844, 17.663], [1.157, 0.868, 18.238], [5.641, 0.948, 17.267], [9.827, 11.017, 17.473], [9.487, 3.295, 19.543], [0.316, 7.291, 19.478], [0.986, 10.512, 19.742], [3.742, 3.309, 13.991], [8.084, 4.284, 16.238], [5.254, 4.637, 18.579], [8.154, 5.921, 15.846], [3.673, 2.164, 15.246], [8.27, 10.534, 15.063], [9.217, 7.134, 18.734], [5.515, 8.542, 18.671], [1.792, 8.624, 15.94], [0.267, 8.277, 21.019], [6.447, 4.122, 16.893], [1.571, 6.767, 15.45], [8.376, 4.628, 20.026], [6.374, 1.279, 21.761], [9.001, 9.776, 16.404], [7.806, 8.887, 17.334], [6.017, 3.01, 19.212], [4.098, 5.789, 17.481], [4.97, 7.432, 17.327], [1.288, 8.001, 18.201], [3.452, 8.352, 16.731], [6.278, 9.27, 21.536], [2.791, 1.137, 21.715], [5.922, 7.465, 15.92], [2.251, 9.185, 14.425]]}, "notes_on_the_results": {"note": "This is one small cell. Its step scatters from cell to cell by 0.6 to 1.2 V, depending on the layer, so only the mean of many is a prediction. A state's shares are as the DFT code divides it among the atoms, and another division would give other shares. In 25 of the 108 cells in the mean, cutting 3 bonds or fewer would part the two films. The other 83 have a mean shift of −0.36 ± 0.10 V."}, "run_times": ["melt and quench of 2 cells with the learned potential PET-MAD, 64 runs (192 atoms): 2,823 to 6,207 s each on 4 vCPUs (AMD EPYC, Intel Xeon).", "r²SCAN relaxation, 128 runs (192 atoms): 179 to 1,510 s each on 16 vCPUs (AMD EPYC, Intel Xeon).", "HSE06 single point, 4 runs (192 atoms): 663 to 1,367 s each on 16 vCPUs (AMD EPYC, Intel Xeon)."]}